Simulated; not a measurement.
{"formula": "Y5AgGa2", "space_group": "I4/mcm", "property": "electron–phonon coupling and superconductivity", "method": {"name": "An attempt at harmonic phonons and their coupling to the electrons by linear response in r²SCAN, without spin–orbit coupling", "program": "dft", "known_error": "In our tests, several metals that have been made had an imaginary phonon in PBEsol, and of the 48 that didn't, three had one in r²SCAN."}, "values": {"electron_phonon_coupling_lambda": null, "superconducting_temperature_K": null}, "structure": {"cell": {"a": 7.564, "c": 14.698}, "sites": [["Y", "4c", 0, 0, 0], ["Y", "16l", 0.1701, 0.6701, 0.1449], ["Ag", "4a", 0, 0, 0.25], ["Ga", "8h", 0.3789, 0.8789, 0]], "relaxed_in": "r²SCAN", "starting_structure": "a calculated one from the Alexandria database"}, "ground_state": {"method": "r²SCAN", "program": "dft", "energy_above_hull_meV_per_atom": 24, "magnetic_order": "none"}, "notes_on_the_results": {"notes": ["No value is given. In r²SCAN it has an imaginary harmonic phonon, of 1.1i meV at q = (0.33, 0, 1) in the reciprocal axes of the cell that is given, which is small enough to be an error of the meshes or the functional. In that phonon, Y has 96% of the atoms' mean square displacement. That displacement is 52% along c and 48% in the plane of a and b. Of the mean square motion between Y and its nearest neighbours (Ga and Ag), 12% is along the bonds and the rest across them. The interpolated phonons have a larger imaginary one, of 4.7i meV, which may be a real instability or the interpolation's fault. No larger mesh was tried, by our limits on a calculation's memory and time."]}, "run_times": {"this_property": ["r²SCAN single point (16 atoms, 3×3×3 k-mesh): 13 s on 4 vCPUs (Intel Xeon).", "r²SCAN single point (16 atoms, 245 k-points): 15 s on 16 vCPUs (Intel Xeon).", "r²SCAN relaxation (16 atoms, 5×5×5 k-mesh, 2 steps): 11 s on 16 vCPUs (Intel Xeon).", "r²SCAN DFPT electron–phonon coupling with its ground state, Boltzmann resistivity and Eliashberg equations, completed despite an imaginary phonon (16 atoms, 72 k-points, 9-point q-mesh, 1,944-point fine k- and q-mesh): 43 min on 60 vCPUs (Intel Xeon).", "Together these used 43 vCPU-hours."]}}